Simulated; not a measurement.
{"formula": "RbZnBe3F9", "space_group": "P-6c2", "property": "point defect", "of": {"defect": "Al on Be's site"}, "method": {"name": "DD-RSH-CAM supercell at one k-point, with the atoms held where r²SCAN left them after a search in PBEsol, and corrected for its size", "program": "VASP 6.6.1, with our DFT code for the band gap and the permittivities, and pydefect 0.10.1 for the correction", "known_error": "Seventeen donors' levels were 0.19 eV from measured ones on average, but the six deeper than 0.1 eV were 0.4 off and the worst 1.7."}, "notes": ["Charges from +1 to −1 were calculated, in a supercell of 84 atoms whose images lie 9.7 Å apart. There, at one mean-value k-point, away from Γ, VASP relaxed 13 defect structures with PBEsol, and then, with r²SCAN, the best at each charge that the defect held. A relaxation stops, often at its first step in the second functional, once it is predicted to gain under 4 meV more in the first or 8 meV in the second, and that gain is counted. One that runs out of steps may have up to 50 meV left. The size correction (after Kumagai and Oba) uses a static permittivity of 4.3 to 5.1 by axis.", "The remaining notes are on the crystal's structure and ground state.", "The gap of a halide in r²SCAN is typically 25 to 35% too narrow, by our tests."], "caution": "Some of these results are doubtful; see the notes after them.", "structure": {"cell": {"a": 6.675, "c": 9.674}, "sites": [["Rb", "2a", 0, 0, 0], ["Zn", "2c", "1/3", "2/3", 0], ["Be", "6k", 0.4561, 0.0559, 0.25], ["F", "6k", 0.4249, 0.2766, 0.25], ["F", "12l", 0.0817, 0.4213, 0.1192]], "relaxed_in": "r²SCAN", "starting_structure": "a calculated one from the Materials Project"}, "values": {"stable_charges": null, "transition_levels": null}, "ground_state": {"method": "r²SCAN", "program": "our DFT code", "energy_above_hull_meV_per_atom": 0, "magnetic_order": "none"}, "notes_on_the_results": {"notes": ["VASP then ran DD-RSH-CAM on three of the defect's structures and on the perfect cell, with the atoms held. Those are the states that were stable in r²SCAN or might become so, and the hybrid hasn't tested any other charge. The valence-band top is the perfect cell's highest level, moved by r²SCAN's step from its k-point to the true top, and the gap of 14.1 eV is DD-RSH-CAM's by our DFT code. DD-RSH-CAM's share of exact exchange falls from 100% at short range to 53% at long range, which is the inverse of the crystal's electronic permittivity, and is half way between at 0.3 Å.", "Its levels in DD-RSH-CAM aren't settled, since not every run finished soundly.", "Counting from the valence-band top, the study from r²SCAN's energies, in HSE06's gap of 8.8 eV, has (+1/−1) at 6.57 eV. That puts (+1/−1) 2.23 eV below HSE06's conduction-band bottom.", "These further numbers aren't settled. By DD-RSH-CAM's own states, at +1 and 0, (+1/0) lies 2.87 eV below the conduction-band bottom."]}, "run_times": {"this_property": ["Our DFT code, r²SCAN DFPT permittivity and Born charges with their ground state (28 atoms, 48 k-points, further k-points of its own for the field's response): 19 s on 16 vCPUs (AMD EPYC).", "Our DFT code, RPA@r²SCAN dielectric matrix at one q-point with its ground state (28 atoms, 4 k-points, 1,557 empty bands, 150 eV screening cutoff): 43 s on 16 vCPUs (Intel Xeon).", "Our DFT code, DD-RSH-CAM single point (28 atoms, 18 k-points): 44 s on 16 vCPUs (Intel Xeon).", "Our DFT code, DD-RSH-CAM's screened stand-in single point with band energies (28 atoms, 18 k-points, bands at 1 k-point): 68 s on 16 vCPUs (Intel Xeon).", "Our DFT code, r²SCAN single point (28 atoms, 48 k-points): 18 s on 4 vCPUs (Intel Xeon).", "Our DFT code, HSE06 single point with band energies (28 atoms, 18 k-points, bands at 1 k-point): 59 s on 16 vCPUs (Intel Xeon).", "Our DFT code, r²SCAN single point with band energies (28 atoms, 75 k-points, bands at 4 k-points): 26 s on 4 vCPUs (Intel Xeon).", "Our DFT code, r²SCAN DFPT Γ-point phonons, permittivity and Born charges with their ground state (28 atoms, 48 k-points, further k-points of its own for the field's response): 1.8 min on 16 vCPUs (Intel Xeon).", "pydefect, finite-size charge corrections, 12 runs: 2 to 4 s each on 4 vCPUs, summing to 33 s.", "Its runs, timed or not, include those on the perfect crystal, and the semilocal search for the defect's structures."]}}